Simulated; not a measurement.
{"formula": "KSrZnF6", "space_group": "Imma", "property": "orbital make-up of the electronic states", "method": {"name": "r²SCAN, with Löwdin's projections of the states", "program": "our DFT code", "known_error": "In our tests on 61 crystals, our DFT code and VASP agreed within 0.05 eV on a centre and 1 point on a share nine times in ten, but another choice of orbitals often changes a share by 10 to 60% of itself, and typically moves a centre by 0.1 eV, or by 0.3 for an early metal's d and 0.7 for a metal's p."}, "notes": ["Our DFT code projects the states on free atoms' orbitals, made orthogonal by Löwdin's method, and our own script averages over energy, so counts and shares are approximate.", "A shell's centre is the mean energy of the middle 80% of its filled states, over all its element's atoms, and its marks are the means around their 10% and 90% points. Its count includes its share of the bonds, so a formally empty shell has one too.", "What a shell has below the lowest energy that is counted, as in the 2s bands of N, O and F, is left out, so its count can be short.", "In our tests against measurement (in arXiv:1505.05245 and arXiv:2007.11150), r²SCAN put the d states of Zn and Cd 1.6 to 3.2 eV too high.", "Energies are from the valence-band top, and states are counted down to −12 eV, or −17 for K 3p and Zn 3d. A shell may have gaps between its marks, so its centre is a mean and needn't be a level. Weight in a distant band can pull a mark far out, and the centre too.", "The shares of the highest filled and the lowest empty state are means over any states that are degenerate with them. Those within 0.3 eV can differ, since a flatter band nearby can outweigh that state.", "The rest of the states lies in shells that aren't named, such as most elements' outer s, or in no orbital, as between the atoms. Most metals' empty p shells aren't projected on, so their neighbours' counts and shares take in part of that weight.", "The empty d shell of Sr is projected on for the shares, and not for the counts.", "The d shell of Sr is wide enough to take in part of the neighbours' states, so its weight in the filled states can be too high.", "The remaining notes are on the crystal's structure and ground state.", "r²SCAN can choose the wrong magnetic order, or give one to a crystal that really has none."], "caution": "The crystal's structure or ground state is in some doubt; see the notes after the results.", "values": {"filled_shells": {"K 3p": {"electrons_per_atom": 6.0, "centre_eV": -9.6, "lower_mark_eV": -9.7, "upper_mark_eV": -9.5}, "Zn 3d": {"electrons_per_atom": 9.7, "centre_eV": -4.59, "lower_mark_eV": -5.5, "upper_mark_eV": -1.7}, "F 2p": {"electrons_per_atom": 5.7, "centre_eV": -1.53, "lower_mark_eV": -3.9, "upper_mark_eV": -0.4}}, "shares_within_0.3_eV_of_the_valence_band_top_percent": {"F 2p": 91, "Zn 3d": 5, "Sr 4d": 1, "the rest": 2}, "shares_within_0.3_eV_of_the_conduction_band_bottom_percent": {"F 2p": 72, "Zn 3d": 26, "the rest": 1}, "shares_of_the_highest_filled_state_percent": {"F 2p": 76, "Zn 3d": 23, "the rest": 1}, "shares_of_the_lowest_empty_state_percent": {"F 2p": 71, "Zn 3d": 27, "Sr 4d": 1, "the rest": 1}}, "structure": {"cell": {"a": 7.638, "b": 7.721, "c": 9.646}, "sites": [["K", "4e", 0, 0.25, 0.5879], ["Sr", "4a", 0, 0, 0], ["Zn", "4c", 0.25, 0.25, 0.25], ["F", "4e", 0, 0.25, 0.1695], ["F", "4e", 0, 0.25, 0.8579], ["F", "16j", 0.2053, 0.0793, 0.383]], "relaxed_in": "r²SCAN", "starting_structure": "a calculated one from the Alexandria database"}, "ground_state": {"method": "r²SCAN", "program": "our DFT code", "energy_above_hull_meV_per_atom": 40, "magnetic_order": "antiferromagnetic"}, "notes_on_the_results": {"notes": ["The highest energy at which K 3p holds most of the states is −9.52 eV, and the next band begins 3.45 eV above that.", "The remaining notes are on the crystal's structure and ground state.", "Where a spin is spread over several atoms, as here, the gap in r²SCAN was typically about half of HSE06's in our tests."]}, "run_times": {"this_property": ["Our DFT code, r²SCAN single point with density of states, 2 runs (18 atoms, 6×6×6 k-mesh, 10×10×10 k-mesh for the density of states, spin-polarised): 2.1 to 2.4 min each on 16 vCPUs (Intel Xeon).", "Of these, the runs added for the analysis of the shells (methods run: r²SCAN) used 38 vCPU-minutes.", "Of these, the runs added for the analysis of the band edges (methods run: r²SCAN) used 34 vCPU-minutes.", "A calculation may also rest on runs that weren't added for it."]}}